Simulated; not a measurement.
{"property": "energy of a planar fault in a random alloy", "host": "ZnO", "host_structure": "wurtzite", "alloy": "Zn(1−x)Mg(x)O at x = 0.333", "fault": "I2 stacking fault on (0 0 0 1)", "series": ["The I2 stacking fault on (0 0 0 1) in wurtzite Zn(1−x)Mg(x)O"], "definition": "The energy is the excess over the same cell before it slips, for each unit of area. It's the mean over six planes, each slipped in turn in its three directions, with no atoms changing places, and so with no segregation. The alloy is taken as random, in the host's structure, and needn't be stable so.", "method": "r²SCAN in our DFT code, with plane waves and PAW, in a leaning periodic cell of 144 atoms with no vacuum, and one fault in its 16 Å. The cell is a special quasirandom one of our own making, with as many guests in each plane, annealed so that their pairs, and the changes in those on slipping, are near a random alloy's. Its volume and c/a and atoms were relaxed. After each slip the atoms and the cell's height relaxed again. The plane waves faded out smoothly about a cutoff of 540 eV, with Gaussian smearing of 0.02 eV, and energies are taken to zero width. It was relaxed on 2×2×1 k-points, and its energy is on 3×3×2. Our DFT code's search for lower electronic states ran on each final structure, and included magnetic ones. HSE06 and PBEsol repeated every slip as single points on r²SCAN's structures, at 510 and 510 eV. The structures were scaled by 0.999 for PBEsol, which brings the pure host to that functional's own volume. HSE06 took the coarser mesh, and its energies add r²SCAN's change from that to the finer one. As one of a random few per cent, r²SCAN's single points were repeated in VASP 6.6.1, at 520 eV and from our DFT code's moments, on the coarser mesh and with our DFT code's change to the finer one added. There is no spin–orbit coupling, and no vibration or temperature. r²SCAN took 3 such cells, from different seeds, and the energy is their mean. The other methods took the first alone, and add r²SCAN's change from that to the mean. The details below are the first's.", "known_errors": "The changes from the pure host missed their check against six measured alloys, of Cu, Ag, Ni and Ge. All fell, as measured, but five fell too far, and the median error was 91% (19 mJ/m²). In Cu that can take the energy below zero, where the measured ones stay positive. The one semiconductor was GeSi, whose measured change is within its own error. Real alloys needn't be random. Denser k-meshes moved three metallic alloys' energies by about 2 mJ/m² or less, which is up to a third of a small one. Six pure metals in this short cell were within 3 mJ/m² of their own records, which is 16% for Ag. Dilute cells from different seeds can be alike, and then understate the error.", "fault_energy_mJ_per_m2": {"r2SCAN": 114, "HSE06": 126, "PBEsol": 96.2, "r2SCAN in VASP": 112}, "agreement": "The methods agree on the sign. They span 29.8, or 27% of their mean size.", "by_cell_r2SCAN_mJ_per_m2": [114, 114, 115], "by_slip_mJ_per_m2": {"r2SCAN": [114, 117, 113, 117, 113, 115, 113, 113, 118, 113, 113, 113, 116, 114, 116, 114, 112, 114], "HSE06": [126, 129, 125, 129, 124, 126, 125, 125, 130, 125, 125, 125, 128, 126, 128, 126, 124, 126], "PBEsol": [95.4, 99.3, 94.2, 99.3, 94.1, 96.3, 95.2, 95.0, 100, 94.6, 94.8, 94.6, 97.7, 95.8, 98.1, 96.1, 94.2, 95.7], "r2SCAN in VASP": [110, 113, 108, 113, 109, 110, 110, 110, 115, 111, 111, 111, 114, 112, 114, 113, 111, 113]}, "standard_deviation_of_single_slips_r2SCAN_mJ_per_m2": 1.6, "at_the_fault_r2SCAN": {"on_the_coarser_mesh_mJ_per_m2": 115, "expansion_along_the_normal_ang": 0.052, "bonds_across_a_plane": {"Mg–O": {"count": 12.0, "mean_ang": 1.97}, "O–Zn": {"count": 24.0, "mean_ang": 1.978}}}, "before_the_slip_r2SCAN": {"a_ang": 3.246, "c_ang": 5.176, "a_over_the_host's": 1.0032, "bonds_in_the_cell": {"Mg–O": {"count": 96.0, "mean_ang": 1.966}, "O–Zn": {"count": 192.0, "mean_ang": 1.976}}, "mean_bader_charges_e": {"Mg": 1.74, "Zn": 1.28, "O": -1.43}, "cell_ang": [[9.738, -5.622, 0.0], [0.0, 11.245, 0.0], [0.0, 0.0, 15.528]], "atoms_ang": ["Mg 1.605 0.935 0.317", "Mg 3.250 3.762 0.302", "Mg 4.867 0.934 0.299", "Zn 6.495 3.763 0.298", "Mg 8.135 0.934 0.295", "Zn 0.010 9.370 0.297", "Zn 1.622 6.557 0.305", "Zn 3.248 -1.879 0.304", "Zn 4.893 6.544 0.306", "Zn 6.492 -1.894 0.313", "Zn 8.117 -4.675 0.300", "Zn -0.011 3.735 0.302", "O 1.623 0.952 2.294", "O 3.232 3.751 2.273", "O 4.873 0.961 2.280", "O 6.491 3.748 2.281", "O 8.120 0.939 2.270", "O -0.001 9.377 2.282", "O 1.642 6.559 2.288", "O 3.243 -1.867 2.288", "O 4.860 6.561 2.282", "O 6.488 -1.881 2.299", "O 8.113 -4.686 2.279", "O 0.009 3.747 2.287", "Mg 3.249 1.887 2.895", "Zn 4.862 4.683 2.886", "Mg 6.506 1.878 2.881", "Zn 8.108 4.688 2.893", "Zn 0.015 7.493 2.877", "Zn 1.620 -0.926 2.903", "Mg 3.251 7.512 2.882", "Zn 4.860 -0.913 2.891", "Zn 6.487 -3.768 2.900", "Zn 8.124 -0.939 2.892", "Zn -0.015 1.875 2.912", "Mg 1.622 4.693 2.891", "O 3.245 1.867 4.867", "O 4.867 4.674 4.875", "O 6.503 1.859 4.850", "O 8.112 4.677 4.876", "O 0.009 7.495 4.861", "O 1.631 -0.926 4.890", "O 3.261 7.497 4.855", "O 4.884 -0.929 4.876", "O 6.484 -3.762 4.880", "O 8.101 -0.929 4.875", "O -0.012 1.874 4.897", "O 1.621 4.691 4.867", "Mg 1.620 0.951 5.478", "Zn 3.240 3.740 5.495", "Mg 4.875 0.948 5.465", "Zn 6.489 3.724 5.484", "Mg 8.130 0.946 5.462", "Zn 0.008 9.362 5.470", "Zn 1.638 6.575 5.484", "Zn 3.265 -1.878 5.481", "Zn 4.866 6.542 5.500", "Mg 6.492 -1.892 5.460", "Zn 8.097 -4.698 5.499", "Zn -0.015 3.765 5.487", "O 1.627 0.949 7.449", "O 3.228 3.741 7.477", "O 4.864 0.937 7.435", "O 6.479 3.728 7.472", "O 8.119 0.931 7.432", "O -0.001 9.377 7.455", "O 1.618 6.570 7.461", "O 3.244 -1.857 7.469", "O 4.862 6.551 7.485", "O 6.499 -1.880 7.436", "O 8.118 -4.683 7.486", "O 0.016 3.753 7.471", "Mg 3.255 1.866 8.069", "Zn 4.851 4.666 8.088", "Zn 6.493 1.835 8.074", "Zn 8.104 4.672 8.064", "Zn -0.014 7.505 8.066", "Mg 1.613 -0.920 8.047", "Zn 3.235 7.515 8.069", "Zn 4.892 -0.931 8.067", "Zn 6.487 -3.741 8.087", "Zn 8.120 -0.939 8.062", "Mg 0.010 1.882 8.058", "Mg 1.624 4.709 8.067", "O 3.254 1.867 10.043", "O 4.876 4.673 10.078", "O 6.494 1.853 10.051", "O 8.101 4.685 10.047", "O -0.009 7.500 10.048", "O 1.626 -0.929 10.020", "O 3.238 7.515 10.050", "O 4.859 -0.939 10.049", "O 6.483 -3.759 10.070", "O 8.119 -0.942 10.044", "O 0.002 1.871 10.036", "O 1.629 4.688 10.046", "Zn 1.628 0.937 10.668", "Zn 3.243 3.732 10.685", "Zn 4.874 0.928 10.681", "Mg 6.502 3.718 10.639", "Zn 8.117 0.925 10.671", "Zn 0.001 9.389 10.638", "Zn 1.622 6.570 10.656", "Mg 3.230 -1.863 10.648", "Mg 4.840 6.558 10.633", "Zn 6.489 -1.869 10.648", "Mg 8.123 -4.687 10.635", "Zn 0.007 3.744 10.664", "O 1.617 0.941 12.653", "O 3.232 3.757 12.672", "O 4.872 0.946 12.668", "O 6.490 3.749 12.612", "O 8.123 0.941 12.656", "O 0.007 9.385 12.623", "O 1.629 6.561 12.638", "O 3.253 -1.874 12.618", "O 4.872 6.548 12.608", "O 6.488 -1.879 12.632", "O 8.103 -4.674 12.606", "O -0.003 3.738 12.643", "Zn 3.238 1.877 13.279", "Mg 4.875 4.684 13.227", "Zn 6.506 1.896 13.272", "Zn 8.111 4.697 13.224", "Zn 0.019 7.518 13.239", "Zn 1.640 -0.944 13.252", "Zn 3.262 7.496 13.241", "Zn 4.873 -0.943 13.255", "Mg 6.479 -3.753 13.222", "Zn 8.108 -0.946 13.242", "Mg -0.021 1.864 13.231", "Mg 1.597 4.695 13.240", "O 3.237 1.874 15.271", "O 4.867 4.679 15.197", "O 6.500 1.866 15.256", "O 8.123 4.690 15.210", "O 0.005 7.498 15.221", "O 1.629 -0.929 15.230", "O 3.258 7.490 15.228", "O 4.874 -0.937 15.235", "O 6.495 -3.753 15.194", "O 8.109 -0.937 15.229", "O 0.004 1.866 15.201", "O 1.622 4.681 15.216"]}, "run_times": ["r²SCAN relaxation of the perfect crystal, in our DFT code (4 atoms): 13 s on 8 vCPUs (AMD EPYC).", "r²SCAN relaxation and single point of the perfect alloy, in our DFT code, 3 runs (144 atoms): 707 to 933 s each on 16 vCPUs (AMD EPYC, Intel Xeon).", "r²SCAN relaxation and single point of the alloy, slipped on one plane, in our DFT code, 54 runs (144 atoms): 322 to 1,585 s each on 16 vCPUs (AMD EPYC, AMD EPYC 9755, Intel Xeon, Intel Xeon 6975P-C).", "HSE06 single points on r²SCAN's structures, in our DFT code (144 atoms): 207 s on one H100.", "PBEsol search for the perfect crystal's volume, in our DFT code (4 atoms): 4 s on 8 vCPUs (AMD EPYC).", "PBEsol single points on r²SCAN's structures, in our DFT code, 19 runs (144 atoms): 211 to 744 s each on 16 vCPUs (AMD EPYC, AMD EPYC 9755, Intel Xeon)."]}